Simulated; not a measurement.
{"series": "on hydroxylated α-Al₂O₃(0001), with 5.1 terminal OH and 5.1 bridging OH per nm²: MMe₃ binds at O–H and loses Me as CH₄", "what_changes": "the central atom M", "about": "These values are gathered from the members' own records, and the series may have further members that aren't given here. A pair of members is compared in the methods that have both. The methods disagree on it if two put it in opposite orders, each by more than any stated margin, and it's otherwise too close to tell if one is within that margin. Signs are counted likewise. A percentage is null where the mean size is within the margin. Agreement between methods doesn't show that they're right.", "quantities": [{"quantity": "the barrier from the lowest earlier minimum on the surface to the saddle, in eV", "methods_and_checks": ["Plane-wave PAW DFT on slabs in VASP 6.6.1, with no zero-point terms. A learned potential proposed the structures, r²SCAN+rVV10 converged them, and any other method is a single point on those. This sort of step missed our check against measurements. Against 4 measured apparent activation energies, of silanes with silica's OH and of water with Al–CH₃, with zero-point terms added, r²SCAN+rVV10 was off by 0.27 eV on average (31% of their mean size), and too low in 2. On the same structures the error was 0.26 eV (30%) in HSE06-D3(BJ), 0.28 eV (33%) in rev-vdW-DF2, 0.48 eV (56%) in RPBE. Of 5 differences over 0.3 eV between those cases, r²SCAN+rVV10 had the right sign in 3, and was off by 0.45 eV (55%) on average. One reference was measured in supercritical CO₂, and one is our slope through two measured rates. No barrier of a metal precursor, or on a nitride, was checked. As a rough test of energies, one molecule's ligand exchanges in r²SCAN+rVV10 released this share of a whole cycle's measured heat, which includes the film's condensation: 72% for Al₂O₃. These checks, and any counts of repeated searches, are from calculations in our DFT code, another code. On our DFT code's structures for 81 cases, VASP's barriers and energies differed from that code's by a mean 0.016 eV in r²SCAN+rVV10 (1.4% of their mean size), by 0.009 eV or less in HSE06-D3(BJ) and RPBE (under 1%), and by 0.031 eV in rev-vdW-DF2 (3%). In the 38 quickest of 64 cases that were repeated whole, r²SCAN+rVV10's values differed by a median 0.013 eV (1%). But three of those searches ended with another path or site, and had values up to fourfold, or 1.5 eV, apart. RPBE has no dispersion term, so can put a state that dispersion binds, as it does a large adsorbed molecule, far too high. The methods' agreement is therefore also counted without it."], "members": [{"member": "Al (monomer)", "note": "Its own record lists a doubt.", "r²SCAN+rVV10": 0.59, "HSE06-D3(BJ)": 0.63, "rev-vdW-DF2": 0.55, "RPBE": 0.77}, {"member": "Ga", "note": "Its own record lists a doubt.", "r²SCAN+rVV10": 0.74, "HSE06-D3(BJ)": 0.8, "rev-vdW-DF2": 0.66, "RPBE": 0.83}, {"member": "In", "note": "Its own record lists a doubt.", "r²SCAN+rVV10": 0.53, "HSE06-D3(BJ)": 0.6, "rev-vdW-DF2": 0.46, "RPBE": 0.65}], "agreement": {"margin": 0.03, "all methods but RPBE": {"on_each_member's_sign": {"agree": 3, "disagree": 0}, "on_each_pair's_order": {"agree": 2, "disagree": 0, "too_close_to_tell": 1}}, "all methods": {"on_each_member's_sign": {"agree": 3, "disagree": 0}, "on_each_pair's_order": {"agree": 2, "disagree": 0, "too_close_to_tell": 1}}, "HSE06-D3(BJ) against r²SCAN+rVV10": {"on_each_member's_sign": {"agree": 3, "disagree": 0}, "on_each_pair's_order": {"agree": 2, "disagree": 0, "too_close_to_tell": 1}, "mean_difference": 0.0567, "mean_absolute_difference_as_percent_of_the_mean_size": 9.1, "mean_absolute_difference_in_changes_between_members_as_percent_of_their_mean_size": 14.3}, "rev-vdW-DF2 against r²SCAN+rVV10": {"on_each_member's_sign": {"agree": 3, "disagree": 0}, "on_each_pair's_order": {"agree": 3, "disagree": 0}, "mean_difference": -0.0633, "mean_absolute_difference_as_percent_of_the_mean_size": 10.2, "mean_absolute_difference_in_changes_between_members_as_percent_of_their_mean_size": 19.0}, "RPBE against r²SCAN+rVV10": {"on_each_member's_sign": {"agree": 3, "disagree": 0}, "on_each_pair's_order": {"agree": 3, "disagree": 0}, "mean_difference": 0.13, "mean_absolute_difference_as_percent_of_the_mean_size": 21.0, "mean_absolute_difference_in_changes_between_members_as_percent_of_their_mean_size": 42.9}}}, {"quantity": "the largest rise on the whole way from the reactants to the products, any desorption included, in eV", "methods_and_checks": ["Plane-wave PAW DFT on slabs in VASP 6.6.1, with no zero-point terms. A learned potential proposed the structures, r²SCAN+rVV10 converged them, and any other method is a single point on those. This sort of step missed our check against measurements. Against 4 measured apparent activation energies, of silanes with silica's OH and of water with Al–CH₃, with zero-point terms added, r²SCAN+rVV10 was off by 0.27 eV on average (31% of their mean size), and too low in 2. On the same structures the error was 0.26 eV (30%) in HSE06-D3(BJ), 0.28 eV (33%) in rev-vdW-DF2, 0.48 eV (56%) in RPBE. Of 5 differences over 0.3 eV between those cases, r²SCAN+rVV10 had the right sign in 3, and was off by 0.45 eV (55%) on average. One reference was measured in supercritical CO₂, and one is our slope through two measured rates. No barrier of a metal precursor, or on a nitride, was checked. As a rough test of energies, one molecule's ligand exchanges in r²SCAN+rVV10 released this share of a whole cycle's measured heat, which includes the film's condensation: 72% for Al₂O₃. These checks, and any counts of repeated searches, are from calculations in our DFT code, another code. On our DFT code's structures for 81 cases, VASP's barriers and energies differed from that code's by a mean 0.016 eV in r²SCAN+rVV10 (1.4% of their mean size), by 0.009 eV or less in HSE06-D3(BJ) and RPBE (under 1%), and by 0.031 eV in rev-vdW-DF2 (3%). In the 38 quickest of 64 cases that were repeated whole, r²SCAN+rVV10's values differed by a median 0.013 eV (1%). But three of those searches ended with another path or site, and had values up to fourfold, or 1.5 eV, apart. RPBE has no dispersion term, so can put a state that dispersion binds, as it does a large adsorbed molecule, far too high. The methods' agreement is therefore also counted without it."], "members": [{"member": "Al (monomer)", "note": "Its own record lists a doubt.", "r²SCAN+rVV10": 0.59, "HSE06-D3(BJ)": 0.63, "rev-vdW-DF2": 0.55, "RPBE": 0.77}, {"member": "Ga", "note": "Its own record lists a doubt.", "r²SCAN+rVV10": 0.74, "HSE06-D3(BJ)": 0.8, "rev-vdW-DF2": 0.66, "RPBE": 1.04}, {"member": "In", "note": "Its own record lists a doubt.", "r²SCAN+rVV10": 0.53, "HSE06-D3(BJ)": 0.6, "rev-vdW-DF2": 0.46, "RPBE": 0.86}], "agreement": {"margin": 0.03, "all methods but RPBE": {"on_each_member's_sign": {"agree": 3, "disagree": 0}, "on_each_pair's_order": {"agree": 2, "disagree": 0, "too_close_to_tell": 1}}, "all methods": {"on_each_member's_sign": {"agree": 3, "disagree": 0}, "on_each_pair's_order": {"agree": 2, "disagree": 1}}, "HSE06-D3(BJ) against r²SCAN+rVV10": {"on_each_member's_sign": {"agree": 3, "disagree": 0}, "on_each_pair's_order": {"agree": 2, "disagree": 0, "too_close_to_tell": 1}, "mean_difference": 0.0567, "mean_absolute_difference_as_percent_of_the_mean_size": 9.1, "mean_absolute_difference_in_changes_between_members_as_percent_of_their_mean_size": 14.3}, "rev-vdW-DF2 against r²SCAN+rVV10": {"on_each_member's_sign": {"agree": 3, "disagree": 0}, "on_each_pair's_order": {"agree": 3, "disagree": 0}, "mean_difference": -0.0633, "mean_absolute_difference_as_percent_of_the_mean_size": 10.2, "mean_absolute_difference_in_changes_between_members_as_percent_of_their_mean_size": 19.0}, "RPBE against r²SCAN+rVV10": {"on_each_member's_sign": {"agree": 3, "disagree": 0}, "on_each_pair's_order": {"agree": 2, "disagree": 1}, "mean_difference": 0.27, "mean_absolute_difference_as_percent_of_the_mean_size": 43.5, "mean_absolute_difference_in_changes_between_members_as_percent_of_their_mean_size": 71.4}}}, {"quantity": "the saddle's energy from the gas, in eV", "methods_and_checks": ["Plane-wave PAW DFT on slabs in VASP 6.6.1, with no zero-point terms. A learned potential proposed the structures, r²SCAN+rVV10 converged them, and any other method is a single point on those. This sort of step missed our check against measurements. Against 4 measured apparent activation energies, of silanes with silica's OH and of water with Al–CH₃, with zero-point terms added, r²SCAN+rVV10 was off by 0.27 eV on average (31% of their mean size), and too low in 2. On the same structures the error was 0.26 eV (30%) in HSE06-D3(BJ), 0.28 eV (33%) in rev-vdW-DF2, 0.48 eV (56%) in RPBE. Of 5 differences over 0.3 eV between those cases, r²SCAN+rVV10 had the right sign in 3, and was off by 0.45 eV (55%) on average. One reference was measured in supercritical CO₂, and one is our slope through two measured rates. No barrier of a metal precursor, or on a nitride, was checked. As a rough test of energies, one molecule's ligand exchanges in r²SCAN+rVV10 released this share of a whole cycle's measured heat, which includes the film's condensation: 72% for Al₂O₃. These checks, and any counts of repeated searches, are from calculations in our DFT code, another code. On our DFT code's structures for 81 cases, VASP's barriers and energies differed from that code's by a mean 0.016 eV in r²SCAN+rVV10 (1.4% of their mean size), by 0.009 eV or less in HSE06-D3(BJ) and RPBE (under 1%), and by 0.031 eV in rev-vdW-DF2 (3%). In the 38 quickest of 64 cases that were repeated whole, r²SCAN+rVV10's values differed by a median 0.013 eV (1%). But three of those searches ended with another path or site, and had values up to fourfold, or 1.5 eV, apart. RPBE has no dispersion term, so can put a state that dispersion binds, as it does a large adsorbed molecule, far too high. The methods' agreement is therefore also counted without it."], "members": [{"member": "Al (monomer)", "note": "Its own record lists a doubt.", "r²SCAN+rVV10": -0.89, "HSE06-D3(BJ)": -0.81, "rev-vdW-DF2": -0.65, "RPBE": 0.59}, {"member": "Ga", "note": "Its own record lists a doubt.", "r²SCAN+rVV10": -0.25, "HSE06-D3(BJ)": -0.17, "rev-vdW-DF2": -0.09, "RPBE": 1.04}, {"member": "In", "note": "Its own record lists a doubt.", "r²SCAN+rVV10": -0.4, "HSE06-D3(BJ)": -0.33, "rev-vdW-DF2": -0.24, "RPBE": 0.86}], "agreement": {"margin": 0.03, "all methods but RPBE": {"on_each_member's_sign": {"agree": 3, "disagree": 0}, "on_each_pair's_order": {"agree": 3, "disagree": 0}}, "all methods": {"on_each_member's_sign": {"agree": 0, "disagree": 3}, "on_each_pair's_order": {"agree": 3, "disagree": 0}}, "HSE06-D3(BJ) against r²SCAN+rVV10": {"on_each_member's_sign": {"agree": 3, "disagree": 0}, "on_each_pair's_order": {"agree": 3, "disagree": 0}, "mean_difference": 0.0767, "mean_absolute_difference_as_percent_of_the_mean_size": 14.9, "mean_absolute_difference_in_changes_between_members_as_percent_of_their_mean_size": 1.6}, "rev-vdW-DF2 against r²SCAN+rVV10": {"on_each_member's_sign": {"agree": 3, "disagree": 0}, "on_each_pair's_order": {"agree": 3, "disagree": 0}, "mean_difference": 0.187, "mean_absolute_difference_as_percent_of_the_mean_size": 36.4, "mean_absolute_difference_in_changes_between_members_as_percent_of_their_mean_size": 12.5}, "RPBE against r²SCAN+rVV10": {"on_each_member's_sign": {"agree": 0, "disagree": 3}, "on_each_pair's_order": {"agree": 3, "disagree": 0}, "mean_difference": 1.34, "mean_absolute_difference_as_percent_of_the_mean_size": 261.7, "mean_absolute_difference_in_changes_between_members_as_percent_of_their_mean_size": 34.4}}}, {"quantity": "the adsorption energy, in eV", "methods_and_checks": ["Plane-wave PAW DFT on slabs in VASP 6.6.1, with no zero-point terms. A learned potential proposed the structures, r²SCAN+rVV10 converged them, and any other method is a single point on those. This sort of step missed our check against measurements. Against 4 measured apparent activation energies, of silanes with silica's OH and of water with Al–CH₃, with zero-point terms added, r²SCAN+rVV10 was off by 0.27 eV on average (31% of their mean size), and too low in 2. On the same structures the error was 0.26 eV (30%) in HSE06-D3(BJ), 0.28 eV (33%) in rev-vdW-DF2, 0.48 eV (56%) in RPBE. Of 5 differences over 0.3 eV between those cases, r²SCAN+rVV10 had the right sign in 3, and was off by 0.45 eV (55%) on average. One reference was measured in supercritical CO₂, and one is our slope through two measured rates. No barrier of a metal precursor, or on a nitride, was checked. As a rough test of energies, one molecule's ligand exchanges in r²SCAN+rVV10 released this share of a whole cycle's measured heat, which includes the film's condensation: 72% for Al₂O₃. These checks, and any counts of repeated searches, are from calculations in our DFT code, another code. On our DFT code's structures for 81 cases, VASP's barriers and energies differed from that code's by a mean 0.016 eV in r²SCAN+rVV10 (1.4% of their mean size), by 0.009 eV or less in HSE06-D3(BJ) and RPBE (under 1%), and by 0.031 eV in rev-vdW-DF2 (3%). In the 38 quickest of 64 cases that were repeated whole, r²SCAN+rVV10's values differed by a median 0.013 eV (1%). But three of those searches ended with another path or site, and had values up to fourfold, or 1.5 eV, apart. RPBE has no dispersion term, so can put a state that dispersion binds, as it does a large adsorbed molecule, far too high. The methods' agreement is therefore also counted without it."], "members": [{"member": "Al (monomer)", "note": "Its own record lists a doubt.", "r²SCAN+rVV10": -1.47, "HSE06-D3(BJ)": -1.44, "rev-vdW-DF2": -1.21, "RPBE": -0.18}, {"member": "Ga", "note": "Its own record lists a doubt.", "r²SCAN+rVV10": -0.99, "HSE06-D3(BJ)": -0.96, "rev-vdW-DF2": -0.75, "RPBE": 0.2}, {"member": "In", "note": "Its own record lists a doubt.", "r²SCAN+rVV10": -0.93, "HSE06-D3(BJ)": -0.93, "rev-vdW-DF2": -0.71, "RPBE": 0.21}], "agreement": {"margin": 0.03, "all methods but RPBE": {"on_each_member's_sign": {"agree": 3, "disagree": 0}, "on_each_pair's_order": {"agree": 2, "disagree": 0, "too_close_to_tell": 1}}, "all methods": {"on_each_member's_sign": {"agree": 1, "disagree": 2}, "on_each_pair's_order": {"agree": 2, "disagree": 0, "too_close_to_tell": 1}}, "HSE06-D3(BJ) against r²SCAN+rVV10": {"on_each_member's_sign": {"agree": 3, "disagree": 0}, "on_each_pair's_order": {"agree": 2, "disagree": 0, "too_close_to_tell": 1}, "mean_difference": 0.02, "mean_absolute_difference_as_percent_of_the_mean_size": 1.8, "mean_absolute_difference_in_changes_between_members_as_percent_of_their_mean_size": 5.6}, "rev-vdW-DF2 against r²SCAN+rVV10": {"on_each_member's_sign": {"agree": 3, "disagree": 0}, "on_each_pair's_order": {"agree": 3, "disagree": 0}, "mean_difference": 0.24, "mean_absolute_difference_as_percent_of_the_mean_size": 21.2, "mean_absolute_difference_in_changes_between_members_as_percent_of_their_mean_size": 7.4}, "RPBE against r²SCAN+rVV10": {"on_each_member's_sign": {"agree": 1, "disagree": 2}, "on_each_pair's_order": {"agree": 2, "disagree": 0, "too_close_to_tell": 1}, "mean_difference": 1.21, "mean_absolute_difference_as_percent_of_the_mean_size": 106.8, "mean_absolute_difference_in_changes_between_members_as_percent_of_their_mean_size": 27.8}}}, {"quantity": "the reaction energy, in eV", "methods_and_checks": ["Plane-wave PAW DFT on slabs in VASP 6.6.1, with no zero-point terms. A learned potential proposed the structures, r²SCAN+rVV10 converged them, and any other method is a single point on those. This sort of step missed our check against measurements. Against 4 measured apparent activation energies, of silanes with silica's OH and of water with Al–CH₃, with zero-point terms added, r²SCAN+rVV10 was off by 0.27 eV on average (31% of their mean size), and too low in 2. On the same structures the error was 0.26 eV (30%) in HSE06-D3(BJ), 0.28 eV (33%) in rev-vdW-DF2, 0.48 eV (56%) in RPBE. Of 5 differences over 0.3 eV between those cases, r²SCAN+rVV10 had the right sign in 3, and was off by 0.45 eV (55%) on average. One reference was measured in supercritical CO₂, and one is our slope through two measured rates. No barrier of a metal precursor, or on a nitride, was checked. As a rough test of energies, one molecule's ligand exchanges in r²SCAN+rVV10 released this share of a whole cycle's measured heat, which includes the film's condensation: 72% for Al₂O₃. These checks, and any counts of repeated searches, are from calculations in our DFT code, another code. On our DFT code's structures for 81 cases, VASP's barriers and energies differed from that code's by a mean 0.016 eV in r²SCAN+rVV10 (1.4% of their mean size), by 0.009 eV or less in HSE06-D3(BJ) and RPBE (under 1%), and by 0.031 eV in rev-vdW-DF2 (3%). In the 38 quickest of 64 cases that were repeated whole, r²SCAN+rVV10's values differed by a median 0.013 eV (1%). But three of those searches ended with another path or site, and had values up to fourfold, or 1.5 eV, apart. RPBE has no dispersion term, so can put a state that dispersion binds, as it does a large adsorbed molecule, far too high. The methods' agreement is therefore also counted without it."], "members": [{"member": "Al (monomer)", "note": "Its own record lists a doubt.", "r²SCAN+rVV10": -3.07, "HSE06-D3(BJ)": -3.0, "rev-vdW-DF2": -2.87, "RPBE": -2.22}, {"member": "Ga", "note": "Its own record lists a doubt.", "r²SCAN+rVV10": -2.24, "HSE06-D3(BJ)": -2.2, "rev-vdW-DF2": -2.07, "RPBE": -1.44}, {"member": "In", "note": "Its own record lists a doubt.", "r²SCAN+rVV10": -2.5, "HSE06-D3(BJ)": -2.47, "rev-vdW-DF2": -2.32, "RPBE": -1.72}], "agreement": {"margin": 0.03, "all methods but RPBE": {"on_each_member's_sign": {"agree": 3, "disagree": 0}, "on_each_pair's_order": {"agree": 3, "disagree": 0}}, "all methods": {"on_each_member's_sign": {"agree": 3, "disagree": 0}, "on_each_pair's_order": {"agree": 3, "disagree": 0}}, "HSE06-D3(BJ) against r²SCAN+rVV10": {"on_each_member's_sign": {"agree": 3, "disagree": 0}, "on_each_pair's_order": {"agree": 3, "disagree": 0}, "mean_difference": 0.0467, "mean_absolute_difference_as_percent_of_the_mean_size": 1.8, "mean_absolute_difference_in_changes_between_members_as_percent_of_their_mean_size": 4.8}, "rev-vdW-DF2 against r²SCAN+rVV10": {"on_each_member's_sign": {"agree": 3, "disagree": 0}, "on_each_pair's_order": {"agree": 3, "disagree": 0}, "mean_difference": 0.183, "mean_absolute_difference_as_percent_of_the_mean_size": 7.0, "mean_absolute_difference_in_changes_between_members_as_percent_of_their_mean_size": 3.6}, "RPBE against r²SCAN+rVV10": {"on_each_member's_sign": {"agree": 3, "disagree": 0}, "on_each_pair's_order": {"agree": 3, "disagree": 0}, "mean_difference": 0.81, "mean_absolute_difference_as_percent_of_the_mean_size": 31.1, "mean_absolute_difference_in_changes_between_members_as_percent_of_their_mean_size": 8.4}}}]}